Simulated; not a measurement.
{"formula": "Ca5MnN5", "space_group": "Pbcm", "property": "relaxed structure and formation energy", "method": {"name": "r²SCAN", "program": "dft", "known_error": "On compounds other than oxides and halides in our tests, it missed measured formation enthalpies by 0.06 eV per atom and volumes by 1.6% on average. Its competing phases and elements may have used any of our builds. Put on one zero, their energies agreed within 0.13 meV per atom in nine of ten, but about one magnetic run in fifty ended in another state."}, "notes": ["A learned potential took the relaxation's first steps, and DFT finished it. No distortion of lower symmetry was looked for, except any that an order of spins or orbitals brings, so the crystal may be unstable against one.", "The hull is built from a list of measured and predicted phases of these elements, in the same method. Most of those were relaxed by a learned potential and then loosely by DFT, which in a few left the potential's cell as it was.", "In our tests the cohesive energies of 22 transition metals missed by 0.4 eV per atom on average, and a compound carries its elements' errors in proportion.", "A label such as Ca1 counts that element's sites, in the structure's order.", "The formation energy is relative to fcc Ca, antiferromagnetic δ-Mn (lower in r²SCAN than its usual form) and N₂ molecules.", "Our list of phases has no other structure of this formula, so none was compared.", "r²SCAN can choose the wrong magnetic order, or give one to a crystal that really has none."], "caution": "Some of these results are doubtful; see the notes after them.", "structure": {"cell": {"a": 5.971, "b": 16.453, "c": 6.74}, "sites": [["Ca", "4c", 0.0479, 0.25, 0], ["Ca", "4d", 0.1909, 0.0812, 0.25], ["Ca", "4d", 0.4862, 0.7366, 0.25], ["Ca", "8e", 0.2887, 0.5736, 0.0098], ["Mn", "4d", 0.2936, 0.4065, 0.25], ["N", "4d", 0.0212, 0.4477, 0.25], ["N", "4d", 0.1319, 0.6742, 0.25], ["N", "4d", 0.4879, 0.4892, 0.25], ["N", "8e", 0.3644, 0.1544, 0.5333]], "relaxed_in": "r²SCAN", "before_relaxation": {"source": "a guess, made by putting other elements into another crystal's structure, and relaxing or resizing it with learned potentials", "space_group": "Pbcm", "cell": {"a": 6.016, "b": 16.561, "c": 6.768}, "sites": [["Ca", "4c", 0.0457, 0.25, 0], ["Ca", "4d", 0.1869, 0.0807, 0.25], ["Ca", "4d", 0.4895, 0.737, 0.25], ["Ca", "8e", 0.294, 0.5746, 0.0087], ["Mn", "4d", 0.2897, 0.4064, 0.25], ["N", "4d", 0.0156, 0.4454, 0.25], ["N", "4d", 0.1356, 0.6743, 0.25], ["N", "4d", 0.4833, 0.4896, 0.25], ["N", "8e", 0.3609, 0.1545, 0.5329]]}}, "values": {"formation_energy_eV_per_atom": -1.027, "energy_above_hull_meV_per_atom": 0, "cohesive_energy_eV_per_atom": 4.44, "band_gap_eV": 1.13, "gap_is_direct": true, "least_direct_gap_eV": 1.13, "density_g_per_cm3": 3.26, "volume_Å3_per_atom": 15.05, "magnetic_order": "antiferromagnetic", "kind_of_order_is_decided_in_this_method": true, "net_moment_μB_per_formula_unit": 0.0, "dimensions_of_bonding": 3, "is_polar": false, "nearest_neighbours_Å": {"Mn–N": 1.76, "Ca–N": 2.35}, "neighbours": {"Ca1": "4 N (2 at 2.36 and 2 at 2.47 Å) [CaN₄, with angles of 80, 94, 126 and 128°]", "Ca2 and Ca3": "5 N at 2.35 to 2.53 Å", "Ca4": "6 N (5 at 2.43 to 2.57 and 1 at 3.08 Å) and 1 Mn at 3.06 Å", "Mn": "4 N (1 at 1.76, 1 at 1.79 and 2 at 1.82 Å) [MnN₄ tetrahedron, angles 106 to 115°]", "N1": "1 Mn at 1.76 Å and 5 Ca (1 at 2.53, 2 at 2.57 and 2 at 3.08 Å)", "N2": "6 Ca at 2.35 to 2.50 Å", "N3 and N4": "1 Mn at 1.79 to 1.82 Å and 5 Ca at 2.43 to 2.50 Å"}, "shortest_distances_of_other_pairs_Å": {"Ca–Ca": 3.14}, "lowest_mixture_of_other_formulas": [{"formula": "Ca6MnN5", "space_group": "P6_3/mcm", "share_of_atoms": 0.727, "formation_energy_eV_per_atom": -1.025, "structure_is_from": "the Materials Project"}, {"formula": "Ca2MnN3", "space_group": "P-1", "share_of_atoms": 0.182, "formation_energy_eV_per_atom": -0.981, "structure_is_by_analogy": true}, {"formula": "CaN2", "space_group": "I4/mmm", "share_of_atoms": 0.091, "formation_energy_eV_per_atom": -0.648, "structure_is_from": "the Materials Project"}], "energy_above_that_mixture_meV_per_atom": -45}, "notes_on_the_results": {"notes": ["Through its 4 to 6 N, each Ca shares a face with 0 to 1 Ca, edges with 4 to 9 Ca and 0 to 2 Mn, and corners with 3 to 10 Ca (Ca–N–Ca 91 to 170°) and 1 to 4 Mn. Through its 4 N, Mn shares edges with 5 Ca, and corners with 10 Ca.", "The relaxed crystal is itself among the listed phases, one built by analogy with a form of Ca₅VN₅.", "The band gap is direct, at Γ. The valence bands are as high at the zone-boundary point k = (0, 0.5, 0), to within 0.01 eV. Here k is in the reciprocal axes of the conventional cell.", "Without a U, the gap in r²SCAN of a compound with moments on an open d shell can be several times too narrow."]}, "run_times": {"relaxation_and_ground_state": ["The learned potential PET-OMat, first guess at the structure, which DFT may not use (44 atoms): 18 s on 4 vCPUs (Intel Xeon).", "r²SCAN single point, 16 runs: from 11 s (44 atoms, 32 k-points, light settings) to 59 s (44 atoms, 60 k-points, spin-polarised) on 16 vCPUs (AMD EPYC), summing to 7.8 min.", "r²SCAN relaxation (44 atoms, 32 k-points, spin-polarised, 6 steps): 60 s on 16 vCPUs (AMD EPYC).", "r²SCAN single point with band energies, 2 runs (44 atoms, 60 k-points, spin-polarised): 91 s (bands at 36 k-points) and 91 s (bands at 12 k-points) on 16 vCPUs (AMD EPYC).", "Together these used 3.2 vCPU-hours."]}}